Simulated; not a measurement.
{"formula": "Y3PtGe2", "space_group": "Pnma", "property": "electric field gradients and quadrupole couplings", "method": {"name": "r²SCAN", "program": "our DFT code", "known_error": "In our tests on 74 crystals, none a known magnet or with a U, 83 quadrupole couplings lay typically 10% from the measured ones, but small ones can be far off, and in four salts with nearly degenerate d orbitals Fe's Mössbauer splittings were mostly 1.6 to 3 times too large."}, "notes": ["The gradients are for atoms at rest. Vzz is the tensor's principal value of largest size. A coupling is the size of eQVzz/h, for the isotope's tabulated quadrupole moment Q (Stone, IAEA, INDC(NDS)-0833, 2021). A site's number counts its element's sites in the structure's order. The gradients are calculated with harder PAW data than usual, which can change the gradients at elements other than Pt by about a tenth.", "Spin–orbit coupling is left out, which can move the gradients at and beside Pt. In our tests it moved some heavy elements' by next to nothing, and Bi's in Bi₂Se₃ by over half.", "The gradient at Pt is what is left of large parts that cancel. In our repeats of gradients over 0.3 × 10²¹ V/m² that passed our other checks, our DFT code's and VASP's sizes differed by over a quarter at 3 of 36 sites of Pd and 12 of 55 of Pt.", "The gradients are those of the magnetic state, whose order, uneven filling of the orbitals or slight distortion can give a site a gradient or an asymmetry that the structure's symmetry forbids. Where it makes a site's atoms differ, the largest is given. An NQR line leaves out the hyperfine field of that order, which would split it."], "caution": "The crystal's structure or ground state is in some doubt; see the notes after the results.", "structure": {"cell": {"a": 11.568, "b": 4.27, "c": 11.397}, "sites": [["Y", "4c", 0.0569, 0.25, 0.1265], ["Y", "4c", 0.2182, 0.25, 0.8068], ["Y", "4c", 0.3795, 0.25, 0.0572], ["Pt", "4c", 0.1277, 0.25, 0.3705], ["Ge", "4c", 0.3124, 0.25, 0.5024], ["Ge", "4c", 0.4893, 0.25, 0.808]], "relaxed_in": "r²SCAN", "starting_structure": "a calculated one from the Alexandria database"}, "values": {"sites": {"Y1": {"Vzz_1e21_V_per_m2": -3.31, "asymmetry": 0.72}, "Y2": {"Vzz_1e21_V_per_m2": 6.85, "asymmetry": 0.63}, "Y3": {"Vzz_1e21_V_per_m2": 4.12, "asymmetry": 0.17}, "Ge1": {"Vzz_1e21_V_per_m2": -5.93, "asymmetry": 0.52, "isotope": "73Ge", "quadrupole_coupling_size_MHz": 28.1, "highest_NQR_line_MHz": 4.58}, "Ge2": {"Vzz_1e21_V_per_m2": 4.03, "asymmetry": 0.54, "isotope": "73Ge", "quadrupole_coupling_size_MHz": 19.1, "highest_NQR_line_MHz": 3.11}}}, "ground_state": {"method": "r²SCAN", "program": "our DFT code", "energy_above_hull_meV_per_atom": 39, "magnetic_order": "ferromagnetic", "kind_of_order_is_decided_in_this_method": false}, "notes_on_the_results": {"notes": ["By Löwdin's projections, Pt's d orbitals hold 8.96 electrons, and dxy + dx²−y² − (dxz + dyz)/2 − dz² is −0.03, with z along the axis of Vzz. These counts move charge from anions to cations, so they compare only between sites with like neighbours, and to about 0.03 electron. A positive imbalance makes Vzz more positive, but uneven p orbitals, which aren't counted, often outweigh it.", "At Y1, Y2, Y3, Ge1 and Ge2, a coarser mesh of k-points may change the gradient by up to a quarter, or by 0.04 × 10²¹ V/m² where it is small.", "The remaining notes are on the crystal's structure and ground state.", "The magnetic order is undecided, since a rougher run with opposed spins, which are slight within the atomic spheres, ended near or below parallel spins and wasn't followed up. DFT often gives a metal weak moments that the real one lacks, so this one's may not be real."]}, "run_times": {"this_property": ["Our DFT code, r²SCAN single point with electric field gradients, 2 runs (24 atoms, spin-polarised, 800 eV cutoff): 4.3 min (144 k-points) and 14 min (320 k-points) on 16 vCPUs.", "Our DFT code, r²SCAN single point (24 atoms, 144 k-points, spin-polarised): 70 s on 16 vCPUs (AMD EPYC).", "Together these used 5.3 vCPU-hours."]}}